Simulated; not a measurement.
{"series": "Guests making the same hops into vacancies of amorphous Ta₄N₅: hop 4, between sites of Ta", "what_changes": "the guest", "about": "These values are gathered from the members' own records, and the series may have further members that aren't given here. A pair of members is compared in the methods that have both. The methods disagree on it if two put it in opposite orders, each by more than any stated margin, and it's otherwise too close to tell if one is within that margin. Signs are counted likewise. A percentage is null where the mean size is within the margin. Agreement between methods doesn't show that they're right.", "quantities": [{"quantity": "the energy of putting the guest on that site, against both elements, in eV", "methods_and_checks": ["Plane-wave PAW DFT, on paths that a learned potential proposed, in cells of 100 to 120 atoms that learned potentials quenched. The other methods are single points on them, and PBEsol's and RPBE's are scaled to their own volumes. This sort of host hasn't been checked. In metallic glasses, changes between guests in the main method's mean activation over the host's own atom missed those in measured activation energies of diffusion by 105% of their size. Sites differ, and one guest's barriers in one host scatter by a median 60% of their mean."], "members": [{"member": "Li", "r²SCAN": -1.2, "PBEsol": -0.76, "RPBE": -1.15}, {"member": "Be", "note": "With no vacancy beside it, the guest slid 1.0 Å off the site.", "r²SCAN": -0.69, "PBEsol": -0.27, "RPBE": -0.65}, {"member": "B", "r²SCAN": 0.36, "PBEsol": 0.65, "RPBE": 0.35}, {"member": "Na", "r²SCAN": -0.15, "PBEsol": 0.3, "RPBE": 0.03}, {"member": "Mg", "r²SCAN": -0.91, "PBEsol": -0.54, "RPBE": -0.71}, {"member": "Si", "r²SCAN": 0.7, "PBEsol": 0.76, "RPBE": 0.74}, {"member": "P", "note": "With no vacancy beside it, the guest slid 1.0 Å off the site.", "r²SCAN": 1.04, "PBEsol": 1.12, "RPBE": 0.98}, {"member": "K", "note": "With no vacancy beside it, the guest slid 2.3 Å off the site.", "r²SCAN": 0.42, "PBEsol": 0.64, "RPBE": 0.71}, {"member": "Ti", "r²SCAN": -1.48, "PBEsol": -1.29, "RPBE": -1.34}, {"member": "V", "r²SCAN": -0.43, "PBEsol": 0.07, "RPBE": -0.11}, {"member": "Cr"}, {"member": "Mn"}, {"member": "Fe"}, {"member": "Co"}, {"member": "Ni"}, {"member": "Cu", "note": "With no vacancy beside it, the guest slid 1.0 Å off the site.", "r²SCAN": 0.95, "PBEsol": 1.31, "RPBE": 0.93}, {"member": "Zn", "r²SCAN": 0.96, "PBEsol": 1.31, "RPBE": 1.05}, {"member": "Ga", "r²SCAN": 1.64, "PBEsol": 1.81, "RPBE": 1.72}, {"member": "Ge", "r²SCAN": 2.18, "PBEsol": 2.11, "RPBE": 1.95}, {"member": "Y", "r²SCAN": -1.75, "PBEsol": -1.56, "RPBE": -1.47}, {"member": "Zr", "r²SCAN": -1.49, "PBEsol": -1.4, "RPBE": -1.36}, {"member": "Nb", "r²SCAN": -0.13, "PBEsol": -0.09, "RPBE": -0.12}, {"member": "Mo", "r²SCAN": 1.24, "PBEsol": 1.24}, {"member": "Ru", "r²SCAN": 2.15, "PBEsol": 2.23, "RPBE": 2.02}, {"member": "Rh", "r²SCAN": 1.12, "PBEsol": 1.46, "RPBE": 1.04}, {"member": "Pd", "note": "With no vacancy beside it, the guest slid 1.1 Å off the site.", "PBEsol": 1.38, "RPBE": 0.99}, {"member": "Ag", "note": "With no vacancy beside it, the guest slid 2.2 Å off the site.", "r²SCAN": 1.6, "PBEsol": 1.88, "RPBE": 1.62}, {"member": "In", "r²SCAN": 2.58, "PBEsol": 2.71, "RPBE": 2.75}, {"member": "Sn", "note": "With no vacancy beside it, the guest slid 2.3 Å off the site.", "r²SCAN": 2.28, "PBEsol": 2.2, "RPBE": 2.23}, {"member": "Sb", "r²SCAN": 2.93, "PBEsol": 2.86, "RPBE": 2.74}, {"member": "La", "note": "With no vacancy beside it, the guest slid 2.3 Å off the site.", "r²SCAN": -1.87, "PBEsol": -1.82, "RPBE": -1.61}, {"member": "Hf", "r²SCAN": -1.48, "PBEsol": -1.33, "RPBE": -1.29}, {"member": "W", "r²SCAN": 1.81, "PBEsol": 1.69, "RPBE": 1.65}, {"member": "Re", "r²SCAN": 2.64, "PBEsol": 2.58, "RPBE": 2.49}, {"member": "Ir", "r²SCAN": 1.77, "PBEsol": 2.08, "RPBE": 1.65}, {"member": "Pt", "note": "With no vacancy beside it, the guest slid 1.2 Å off the site.", "r²SCAN": 1.33, "PBEsol": 1.65, "RPBE": 1.19}, {"member": "Au", "note": "With no vacancy beside it, the guest slid 1.3 Å off the site.", "r²SCAN": 2.1, "PBEsol": 2.28, "RPBE": 1.97}, {"member": "Bi", "note": "With no vacancy beside it, the guest slid 1.6 Å off the site.", "r²SCAN": 3.27, "PBEsol": 3.01, "RPBE": 2.98}]}, {"quantity": "the guest's binding to the vacancy, positive where they attract, in eV", "methods_and_checks": ["Plane-wave PAW DFT, on paths that a learned potential proposed, in cells of 100 to 120 atoms that learned potentials quenched. The other methods are single points on them, and PBEsol's and RPBE's are scaled to their own volumes. This sort of host hasn't been checked. In metallic glasses, changes between guests in the main method's mean activation over the host's own atom missed those in measured activation energies of diffusion by 105% of their size. Sites differ, and one guest's barriers in one host scatter by a median 60% of their mean."], "members": [{"member": "Li", "r²SCAN": -0.66, "PBEsol": -0.76, "RPBE": -0.57}, {"member": "Be", "note": "The guest's places with and without the vacancy are 1.9 Å apart, so the difference between two sites would count as binding."}, {"member": "B", "note": "The guest's places with and without the vacancy are 1.5 Å apart, so the difference between two sites might count as binding."}, {"member": "Na", "r²SCAN": -0.71, "PBEsol": -0.88, "RPBE": -0.64}, {"member": "Mg", "r²SCAN": -0.37, "PBEsol": -0.51, "RPBE": -0.33}, {"member": "Si", "r²SCAN": -0.07, "PBEsol": -0.07, "RPBE": -0.02}, {"member": "P", "note": "The guest's places with and without the vacancy are 2.1 Å apart, so the difference between two sites would count as binding."}, {"member": "K", "note": "Its record lists a doubt.", "r²SCAN": -0.5, "PBEsol": -0.56, "RPBE": -0.35}, {"member": "Ti", "r²SCAN": -0.08, "PBEsol": 0.05, "RPBE": -0.04}, {"member": "V", "PBEsol": -0.25}, {"member": "Cr"}, {"member": "Mn"}, {"member": "Fe"}, {"member": "Co"}, {"member": "Ni"}, {"member": "Cu", "note": "Its record lists a doubt.", "r²SCAN": -0.84, "PBEsol": -0.96, "RPBE": -0.77}, {"member": "Zn", "r²SCAN": -0.49, "PBEsol": -0.68, "RPBE": -0.43}, {"member": "Ga", "r²SCAN": -0.09, "PBEsol": -0.31, "RPBE": -0.04}, {"member": "Ge", "r²SCAN": -0.3, "RPBE": -0.17}, {"member": "Y", "r²SCAN": -0.31, "PBEsol": -0.36, "RPBE": -0.22}, {"member": "Zr", "r²SCAN": 0.0, "PBEsol": 0.0, "RPBE": 0.03}, {"member": "Nb", "r²SCAN": -0.08, "PBEsol": -0.1, "RPBE": -0.07}, {"member": "Mo", "r²SCAN": -0.04, "RPBE": 0.05}, {"member": "Ru", "r²SCAN": -0.37, "PBEsol": -0.57, "RPBE": -0.45}, {"member": "Rh", "r²SCAN": -0.8, "PBEsol": -0.94, "RPBE": -0.74}, {"member": "Pd", "note": "Its record lists a doubt.", "r²SCAN": -0.65, "PBEsol": -0.83, "RPBE": -0.61}, {"member": "Ag", "note": "Its record lists a doubt.", "r²SCAN": -0.68, "PBEsol": -0.79, "RPBE": -0.49}, {"member": "In", "r²SCAN": -0.37, "PBEsol": -0.56, "RPBE": -0.37}, {"member": "Sn", "note": "The guest's places with and without the vacancy are 2.1 Å apart, so the difference between two sites would count as binding."}, {"member": "Sb", "r²SCAN": -0.93, "PBEsol": -0.86, "RPBE": -0.78}, {"member": "La", "note": "Its record lists a doubt.", "r²SCAN": -0.48, "PBEsol": -0.53, "RPBE": -0.33}, {"member": "Hf", "r²SCAN": 0.02, "RPBE": 0.05}, {"member": "W", "r²SCAN": -0.03, "RPBE": -0.02}, {"member": "Re", "r²SCAN": 0.09, "PBEsol": -0.02, "RPBE": 0.05}, {"member": "Ir", "note": "The guest's places with and without the vacancy are 1.0 Å apart, so the difference between two sites might count as binding."}, {"member": "Pt", "note": "The guest's places with and without the vacancy are 1.2 Å apart, so the difference between two sites might count as binding."}, {"member": "Au", "note": "The guest's places with and without the vacancy are 1.2 Å apart, so the difference between two sites might count as binding."}, {"member": "Bi", "note": "Its record lists a doubt.", "r²SCAN": -1.15, "PBEsol": -1.11, "RPBE": -1.04}]}, {"quantity": "the hop's barrier, in eV", "methods_and_checks": ["Plane-wave PAW DFT, on paths that a learned potential proposed, in cells of 100 to 120 atoms that learned potentials quenched. The other methods are single points on them, and PBEsol's and RPBE's are scaled to their own volumes. This sort of host hasn't been checked. In metallic glasses, changes between guests in the main method's mean activation over the host's own atom missed those in measured activation energies of diffusion by 105% of their size. Sites differ, and one guest's barriers in one host scatter by a median 60% of their mean."], "members": [{"member": "Li", "r²SCAN": 0.35, "PBEsol": 0.34, "RPBE": 0.28}, {"member": "Be", "r²SCAN": 0.54, "PBEsol": 0.48, "RPBE": 0.51}, {"member": "B", "note": "Its record lists a doubt.", "r²SCAN": 0.78, "PBEsol": 0.9, "RPBE": 0.67}, {"member": "Na", "r²SCAN": 0.96, "PBEsol": 1.02, "RPBE": 0.87}, {"member": "Mg", "r²SCAN": 0.66, "PBEsol": 0.61, "RPBE": 0.43}, {"member": "Si", "r²SCAN": 1.26, "PBEsol": 1.51, "RPBE": 1.22}, {"member": "P", "r²SCAN": 0.85, "PBEsol": 0.61, "RPBE": 0.93}, {"member": "K", "note": "Its record lists a doubt.", "r²SCAN": 3.2, "PBEsol": 3.25, "RPBE": 2.93}, {"member": "Ti", "r²SCAN": 1.08, "PBEsol": 1.12, "RPBE": 0.96}, {"member": "V", "r²SCAN": 1.03, "PBEsol": 0.93, "RPBE": 0.7}, {"member": "Cr"}, {"member": "Mn"}, {"member": "Fe"}, {"member": "Co"}, {"member": "Ni"}, {"member": "Cu", "note": "Its record lists a doubt.", "r²SCAN": 0.45, "PBEsol": 0.39, "RPBE": 0.4}, {"member": "Zn", "r²SCAN": 0.41, "PBEsol": 0.34, "RPBE": 0.37}, {"member": "Ga", "r²SCAN": 0.78, "PBEsol": 0.47, "RPBE": 0.66}, {"member": "Ge", "r²SCAN": 1.71, "PBEsol": 1.58, "RPBE": 1.74}, {"member": "Y", "r²SCAN": 1.48, "PBEsol": 1.64, "RPBE": 1.36}, {"member": "Zr", "r²SCAN": 1.39, "PBEsol": 1.52, "RPBE": 1.33}, {"member": "Nb", "r²SCAN": 1.42, "PBEsol": 1.36, "RPBE": 1.28}, {"member": "Mo", "r²SCAN": 1.57, "PBEsol": 1.44, "RPBE": 1.37}, {"member": "Ru", "r²SCAN": 0.76, "PBEsol": 0.76, "RPBE": 0.63}, {"member": "Rh", "r²SCAN": 0.83, "PBEsol": 0.74, "RPBE": 0.72}, {"member": "Pd", "note": "Its record lists a doubt.", "r²SCAN": 0.96, "PBEsol": 0.8, "RPBE": 0.83}, {"member": "Ag", "note": "Its record lists a doubt.", "r²SCAN": 1.34, "PBEsol": 1.23, "RPBE": 1.18}, {"member": "In", "r²SCAN": 0.8, "PBEsol": 0.95, "RPBE": 0.74}, {"member": "Sn", "note": "Its record lists a doubt.", "r²SCAN": 1.89, "PBEsol": 1.84, "RPBE": 1.67}, {"member": "Sb", "r²SCAN": 1.98, "PBEsol": 1.99, "RPBE": 1.73}, {"member": "La", "note": "Its record lists a doubt.", "r²SCAN": 3.15, "PBEsol": 3.24, "RPBE": 2.75}, {"member": "Hf", "r²SCAN": 1.36, "PBEsol": 1.52, "RPBE": 1.32}, {"member": "Ta", "r²SCAN": 1.38, "PBEsol": 1.4, "RPBE": 1.28}, {"member": "W", "r²SCAN": 1.64, "PBEsol": 1.48, "RPBE": 1.48}, {"member": "Re", "r²SCAN": 1.38, "PBEsol": 1.26, "RPBE": 1.14}, {"member": "Ir", "r²SCAN": 0.75, "PBEsol": 0.81, "RPBE": 0.58}, {"member": "Pt", "note": "Its record lists a doubt.", "r²SCAN": 1.15, "PBEsol": 0.93, "RPBE": 0.95}, {"member": "Au", "note": "Its record lists a doubt.", "r²SCAN": 1.01, "PBEsol": 0.91, "RPBE": 0.84}, {"member": "Bi", "note": "Its record lists a doubt.", "r²SCAN": 2.26, "PBEsol": 2.39, "RPBE": 2.01}]}, {"quantity": "the energy of forming the vacancy beside the guest and making the hop, over that for the host's own atom, in eV", "methods_and_checks": ["Plane-wave PAW DFT, on paths that a learned potential proposed, in cells of 100 to 120 atoms that learned potentials quenched. The other methods are single points on them, and PBEsol's and RPBE's are scaled to their own volumes. This sort of host hasn't been checked. In metallic glasses, changes between guests in the main method's mean activation over the host's own atom missed those in measured activation energies of diffusion by 105% of their size. Sites differ, and one guest's barriers in one host scatter by a median 60% of their mean."], "members": [{"member": "Li", "r²SCAN": -0.37, "PBEsol": -0.3, "RPBE": -0.43}, {"member": "Be", "note": "The guest's places with and without the vacancy are 1.9 Å apart, so the difference between two sites would count as binding."}, {"member": "B", "note": "The guest's places with and without the vacancy are 1.5 Å apart, so the difference between two sites might count as binding."}, {"member": "Na", "r²SCAN": 0.29, "PBEsol": 0.5}, {"member": "Mg", "r²SCAN": -0.36, "PBEsol": -0.27, "RPBE": -0.52}, {"member": "Si", "r²SCAN": -0.05, "PBEsol": 0.18, "RPBE": -0.04}, {"member": "P", "note": "The guest's places with and without the vacancy are 2.1 Å apart, so the difference between two sites would count as binding."}, {"member": "K", "note": "Its record lists a doubt.", "r²SCAN": 2.31, "PBEsol": 2.41, "RPBE": 1.99}, {"member": "Ti", "PBEsol": -0.33, "RPBE": -0.28}, {"member": "V", "r²SCAN": -0.2, "PBEsol": -0.22, "RPBE": -0.42}, {"member": "Cr"}, {"member": "Mn"}, {"member": "Fe"}, {"member": "Co"}, {"member": "Ni"}, {"member": "Cu", "note": "Its record lists a doubt.", "r²SCAN": -0.09, "PBEsol": -0.05, "RPBE": -0.11}, {"member": "Zn", "r²SCAN": -0.48, "PBEsol": -0.38, "RPBE": -0.48}, {"member": "Ga", "r²SCAN": -0.52, "PBEsol": -0.61, "RPBE": -0.58}, {"member": "Ge", "r²SCAN": 0.63, "PBEsol": 0.41, "RPBE": 0.63}, {"member": "Y", "r²SCAN": 0.4, "PBEsol": 0.6, "RPBE": 0.3}, {"member": "Zr", "r²SCAN": 0.0, "PBEsol": 0.13, "RPBE": 0.02}, {"member": "Nb", "r²SCAN": 0.11, "RPBE": 0.07}, {"member": "Mo", "r²SCAN": 0.22, "PBEsol": 0.1, "RPBE": 0.04}, {"member": "Ru", "r²SCAN": -0.25, "PBEsol": -0.07, "RPBE": -0.21}, {"member": "Rh", "r²SCAN": 0.25, "PBEsol": 0.27, "RPBE": 0.18}, {"member": "Pd", "note": "Its record lists a doubt.", "PBEsol": 0.24}, {"member": "Ag", "note": "Its record lists a doubt.", "r²SCAN": 0.63, "PBEsol": 0.62, "RPBE": 0.39}, {"member": "In", "r²SCAN": -0.22, "PBEsol": 0.11, "RPBE": -0.18}, {"member": "Sn", "note": "The guest's places with and without the vacancy are 2.1 Å apart, so the difference between two sites would count as binding."}, {"member": "Sb", "r²SCAN": 1.52, "PBEsol": 1.46, "RPBE": 1.23}, {"member": "La", "note": "Its record lists a doubt.", "r²SCAN": 2.24, "PBEsol": 2.37, "RPBE": 1.8}, {"member": "Hf", "r²SCAN": -0.04, "RPBE": -0.01}, {"member": "W", "r²SCAN": 0.29, "PBEsol": 0.14}, {"member": "Re", "r²SCAN": -0.09, "PBEsol": -0.11, "RPBE": -0.19}, {"member": "Ir", "note": "The guest's places with and without the vacancy are 1.0 Å apart, so the difference between two sites might count as binding."}, {"member": "Pt", "note": "The guest's places with and without the vacancy are 1.2 Å apart, so the difference between two sites might count as binding."}, {"member": "Au", "note": "The guest's places with and without the vacancy are 1.2 Å apart, so the difference between two sites might count as binding."}, {"member": "Bi", "note": "Its record lists a doubt.", "r²SCAN": 2.03, "PBEsol": 2.11, "RPBE": 1.77}]}]}